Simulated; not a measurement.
{"formula": "YMn10Fe2", "space_group": "C222_1", "property": "Bader charges", "method": {"name": "r²SCAN, with Bader's analysis of the density", "program": "our DFT code", "known_error": "In our tests on over 100 crystals, our DFT code's and VASP's mean charges of an element differed by 0.01 e in the median, and by about 0.3 e at most, in perchlorates, where our DFT code's match a calculation with all the electrons."}, "notes": ["Sites are numbered by element in the order of the structure's list, and are given only where an element's atoms differ by 0.05 e or more.", "A Bader charge is not an oxidation state: in a salt it's usually smaller, and in an alloy it also counts how the atoms share the space.", "Our own script averages the atoms' charges, and gives any maximum of the density on a bond between two like atoms of a non-metal or metalloid to those atoms.", "Electrons between the atoms, as in an electride, count as an atom's unless the density has a maximum there.", "The remaining notes are on the crystal's structure and ground state.", "r²SCAN puts the magnetic metals Cr, Fe and Co too low in energy beside many of their compounds, so one that has been made can seem unstable, most of all where that element is among its competing phases.", "A non-collinear magnetic order, of which none was calculated, may be lower.", "r²SCAN can give a metal moments that are too large, or that the real one lacks, and can choose the wrong order.", "r²SCAN's large moments on Mn made several metals' volumes over 5% too large in our tests."], "structure": {"cell": {"a": 8.946, "b": 10.045, "c": 8.731}, "sites": [["Y", "4b", 0, 0.1191, 0.25], ["Mn", "4a", 0.2317, 0, 0], ["Mn", "4a", 0.7742, 0, 0], ["Mn", "8c", 0.0106, 0.1662, 0.8996], ["Mn", "8c", 0.0123, 0.3847, 0.4208], ["Mn", "8c", 0.1412, 0.3833, 0.7408], ["Mn", "8c", 0.2454, 0.3664, 0.2441], ["Fe", "8c", 0.248, 0.2579, 0.9956]], "relaxed_in": "r²SCAN", "starting_structure": "a calculated one from the Alexandria database"}, "values": {"mean_charges_e": {"Y": 1.64, "Mn": -0.04, "Fe": -0.62}, "charges_of_unlike_sites_e": {"Mn1": -0.15, "Mn2": -0.09, "Mn3": -0.08, "Mn4": 0.08, "Mn5": 0.08, "Mn6": -0.17}, "mean_basin_volumes_Å3": {"Y": 15.5, "Mn": 15.0, "Fe": 15.3}}, "ground_state": {"method": "r²SCAN", "program": "our DFT code", "energy_above_hull_meV_per_atom": 71, "magnetic_order": "antiferromagnetic"}, "notes_on_the_results": {"notes": ["The remaining notes are on the crystal's structure and ground state.", "The crystal's relaxation began in space group Cmcm with 26 atoms in the primitive cell, and didn't keep that symmetry."]}, "run_times": {"this_property": ["Our DFT code, r²SCAN single point with Bader charges (52 atoms, 120 k-points, spin-polarised): 30 min on 16 vCPUs (Intel Xeon)."]}}